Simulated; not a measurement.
{"formula": "LaAl3(BO3)4", "space_group": "R32", "property": "infrared spectrum", "method": {"name": "r²SCAN, from the harmonic vibrations at Γ and the Born charges", "program": "dft", "known_error": "In our tests of r²SCAN on 200 measured infrared and Raman lines of 41 crystals, half of the frequencies were within 1.6% and nine in ten within 7%, soft ones worst, but no intensity was compared with a measurement."}, "notes": ["By symmetry, the optical modes are 7A1, seen in Raman spectra alone; 12A2, seen in infrared spectra alone; and 19E, seen in both Raman and infrared spectra.", "Only a few kinds of bond are examined in naming a mode's motion, so it may also stretch others.", "The lines are at their harmonic, transverse frequencies. Stability away from Γ wasn't calculated. Intensities are areas, averaged over directions and for a mole of the formula as it's written. A relative one has the largest as 100, and is null where symmetry forbids the line. Brackets give the direction of the field that is absorbed. Only the main shares of the kinetic energy are given.", "The remaining notes are on the crystal's structure and ground state.", "The gap in r²SCAN is typically 20 to 30% too narrow, by our tests."], "caution": "Some of these results are doubtful; see the notes after them.", "structure": {"cell": {"a": 9.366, "c": 7.357}, "sites": [["La", "3a", 0, 0, 0], ["Al", "9d", 0.5567, 0, 0], ["B", "3b", 0, 0, 0.5], ["B", "9e", 0.4402, 0, 0.5], ["O", "9e", 0.589, 0, 0.5], ["O", "9e", 0.8514, 0, 0.5], ["O", "18f", 0.0345, 0.2225, 0.195]], "relaxed_in": "r²SCAN", "starting_structure": "a calculated one from the Alexandria database"}, "values": {"infrared_active_lines": 31, "strongest_line_cm-1": 1370, "its_intensity_km_per_mol": 3722, "total_intensity_km_per_mol": 18442, "highest_polar_longitudinal_frequency_cm-1": 1472, "lines": [{"frequency_cm-1": 45, "symmetry": "A2 (∥ c)", "relative_intensity": 2, "raman_active": false, "kinetic_energy": "La 47%, O 42%"}, {"frequency_cm-1": 107, "symmetry": "E (⊥ c)", "relative_intensity": 5, "raman_active": true, "kinetic_energy": "La 55%, O 30%"}, {"frequency_cm-1": 209, "symmetry": "E (⊥ c)", "relative_intensity": 0, "raman_active": true, "kinetic_energy": "O 77%", "motion": "shifts BO₃ groups"}, {"frequency_cm-1": 220, "symmetry": "A2 (∥ c)", "relative_intensity": 0, "raman_active": false, "kinetic_energy": "O 94%", "motion": "turns BO₃ groups"}, {"frequency_cm-1": 247, "symmetry": "A1", "relative_intensity": null, "raman_active": true, "kinetic_energy": "O 66%, Al 21%", "motion": "shifts BO₃ groups"}, {"frequency_cm-1": 255, "symmetry": "E (⊥ c)", "relative_intensity": 0, "raman_active": true, "kinetic_energy": "O 71%, Al 20%"}, {"frequency_cm-1": 261, "symmetry": "A2 (∥ c)", "relative_intensity": 0, "raman_active": false, "kinetic_energy": "O 79%", "motion": "turns BO₃ groups"}, {"frequency_cm-1": 284, "symmetry": "A2 (∥ c)", "relative_intensity": 12, "raman_active": false, "kinetic_energy": "Al 64%, O 27%"}, {"frequency_cm-1": 294, "symmetry": "E (⊥ c)", "relative_intensity": 0, "raman_active": true, "kinetic_energy": "O 71%, Al 17%", "motion": "turns BO₃ groups"}, {"frequency_cm-1": 331, "symmetry": "E (⊥ c)", "relative_intensity": 7, "raman_active": true, "kinetic_energy": "O 81%"}, {"frequency_cm-1": 332, "symmetry": "A2 (∥ c)", "relative_intensity": 0, "raman_active": false, "kinetic_energy": "O 72%"}, {"frequency_cm-1": 367, "symmetry": "E (⊥ c)", "relative_intensity": 16, "raman_active": true, "kinetic_energy": "O 56%, Al 40%"}, {"frequency_cm-1": 373, "symmetry": "A1", "relative_intensity": null, "raman_active": true, "kinetic_energy": "O 57%, Al 41%"}, {"frequency_cm-1": 379, "symmetry": "A2 (∥ c)", "relative_intensity": 18, "raman_active": false, "kinetic_energy": "O 51%, Al 36%"}, {"frequency_cm-1": 405, "symmetry": "E (⊥ c)", "relative_intensity": 10, "raman_active": true, "kinetic_energy": "O 63%, Al 27%"}, {"frequency_cm-1": 412, "symmetry": "E (⊥ c)", "relative_intensity": 0, "raman_active": true, "kinetic_energy": "O 82%"}, {"frequency_cm-1": 432, "symmetry": "A2 (∥ c)", "relative_intensity": 7, "raman_active": false, "kinetic_energy": "O 74%", "motion": "turns BO₃ groups"}, {"frequency_cm-1": 458, "symmetry": "E (⊥ c)", "relative_intensity": 29, "raman_active": true, "kinetic_energy": "O 59%, Al 32%", "motion": "stretches Al–O"}, {"frequency_cm-1": 463, "symmetry": "A2 (∥ c)", "relative_intensity": 7, "raman_active": false, "kinetic_energy": "O 58%, Al 29%", "motion": "stretches Al–O"}, {"frequency_cm-1": 467, "symmetry": "E (⊥ c)", "relative_intensity": 53, "raman_active": true, "kinetic_energy": "Al 48%, O 45%", "motion": "stretches Al–O"}, {"frequency_cm-1": 526, "symmetry": "E (⊥ c)", "relative_intensity": 27, "raman_active": true, "kinetic_energy": "O 56%, Al 42%", "motion": "stretches Al–O"}, {"frequency_cm-1": 552, "symmetry": "A1", "relative_intensity": null, "raman_active": true, "kinetic_energy": "O 59%, Al 35%", "motion": "stretches Al–O"}, {"frequency_cm-1": 605, "symmetry": "E (⊥ c)", "relative_intensity": 0, "raman_active": true, "kinetic_energy": "O 83%", "motion": "bends BO₃ groups"}, {"frequency_cm-1": 660, "symmetry": "A2 (∥ c)", "relative_intensity": 2, "raman_active": false, "kinetic_energy": "O 68%, B 25%", "motion": "bends BO₃ groups"}, {"frequency_cm-1": 661, "symmetry": "E (⊥ c)", "relative_intensity": 0, "raman_active": true, "kinetic_energy": "O 82%", "motion": "bends BO₃ groups"}, {"frequency_cm-1": 670, "symmetry": "A1", "relative_intensity": null, "raman_active": true, "kinetic_energy": "O 93%", "motion": "bends BO₃ groups"}, {"frequency_cm-1": 691, "symmetry": "A2 (∥ c)", "relative_intensity": 34, "raman_active": false, "kinetic_energy": "B 61%, O 36%", "motion": "bends BO₃ groups"}, {"frequency_cm-1": 693, "symmetry": "E (⊥ c)", "relative_intensity": 2, "raman_active": true, "kinetic_energy": "O 74%, B 23%", "motion": "bends BO₃ groups"}, {"frequency_cm-1": 759, "symmetry": "E (⊥ c)", "relative_intensity": 7, "raman_active": true, "kinetic_energy": "B 53%, O 45%", "motion": "bends BO₃ groups"}, {"frequency_cm-1": 777, "symmetry": "A2 (∥ c)", "relative_intensity": 9, "raman_active": false, "kinetic_energy": "B 69%, O 30%", "motion": "bends BO₃ groups"}, {"frequency_cm-1": 938, "symmetry": "A1", "relative_intensity": null, "raman_active": true, "kinetic_energy": "O 98%", "motion": "stretches B–O symmetrically"}, {"frequency_cm-1": 985, "symmetry": "E (⊥ c)", "relative_intensity": 6, "raman_active": true, "kinetic_energy": "O 95%", "motion": "stretches B–O symmetrically"}, {"frequency_cm-1": 1021, "symmetry": "A1", "relative_intensity": null, "raman_active": true, "kinetic_energy": "O 99%", "motion": "stretches B–O symmetrically"}, {"frequency_cm-1": 1215, "symmetry": "E (⊥ c)", "relative_intensity": 100, "raman_active": true, "kinetic_energy": "B 72%, O 26%", "motion": "stretches B–O antisymmetrically"}, {"frequency_cm-1": 1257, "symmetry": "E (⊥ c)", "relative_intensity": 40, "raman_active": true, "kinetic_energy": "B 67%, O 32%", "motion": "stretches B–O antisymmetrically"}, {"frequency_cm-1": 1262, "symmetry": "A1", "relative_intensity": null, "raman_active": true, "kinetic_energy": "B 71%, O 28%", "motion": "stretches B–O antisymmetrically"}, {"frequency_cm-1": 1354, "symmetry": "A2 (∥ c)", "relative_intensity": 1, "raman_active": false, "kinetic_energy": "B 73%, O 27%", "motion": "stretches B–O antisymmetrically"}, {"frequency_cm-1": 1370, "symmetry": "E (⊥ c)", "relative_intensity": 100, "raman_active": true, "kinetic_energy": "B 72%, O 27%", "motion": "stretches B–O antisymmetrically"}]}, "ground_state": {"method": "r²SCAN", "program": "dft", "energy_above_hull_meV_per_atom": 0, "magnetic_order": "none"}, "notes_on_the_results": {"notes": ["The second strongest line, at 1215 cm⁻¹, is 100% as strong as the strongest, so a small error could make them change places.", "The Born charges, as means over directions and each element's atoms, are 4.12 for La, 3.24 for Al, 2.22 for B and −1.90 for O. A line's dipole needn't follow from the mean Born charges, since their principal values run from 1.07 to 3.04 for B and from −2.63 to −1.18 for O."]}, "run_times": {"this_property": ["r²SCAN DFPT Γ-point phonons, permittivity and Born charges with their ground state (20 atoms, 4×4×4 k-mesh, further k-points of its own for the field's response): 26 s on 16 vCPUs (AMD EPYC)."]}}